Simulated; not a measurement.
{"formula": "AgAu5In", "space_group": "C2/c", "property": "Mössbauer parameters", "of": {"nucleus": "197Au"}, "method": {"name": "r²SCAN", "program": "dft", "known_error": "Those of linear gold(I) were 11 to 38% too small, and those of square-planar gold(III) up to 1.9 mm/s off, most of all where the measured one is near zero."}, "notes": ["Spin–orbit coupling is left out, which can move the gradients at and beside Au and In. In our tests it moved some heavy elements' by next to nothing, and Bi's in Bi₂Se₃ by over half.", "Where the asymmetry is near 1, the signs and Vzz's axis say little."], "structure": {"cell": {"a": 9.635, "b": 10.844, "c": 5.608, "beta": 112.9}, "sites": [["Ag", "4c", 0.25, 0.25, 0], ["Au", "4e", 0, 0.6116, 0.25], ["Au", "8f", 0.0163, 0.1321, 0.5136], ["Au", "8f", 0.2492, 0.0209, 0.3691], ["In", "4e", 0, 0.3507, 0.25]], "relaxed_in": "r²SCAN", "starting_structure": "a calculated one from the Alexandria database"}, "values": {"sites": {"Au1": {"isomer_shift_mm_per_s": null, "quadrupole_splitting_mm_per_s": -1.17, "Vzz_1e21_V_per_m2": -10.4, "asymmetry": 0.62, "Vzz_axis": "at 36° to its shortest bond (to Ag)"}, "Au2": {"isomer_shift_mm_per_s": null, "quadrupole_splitting_mm_per_s": -1.11, "Vzz_1e21_V_per_m2": -9.34, "asymmetry": 0.88, "Vzz_axis": "at 74° to its shortest bond (to In)"}, "Au3": {"isomer_shift_mm_per_s": null, "quadrupole_splitting_mm_per_s": 1.37, "Vzz_1e21_V_per_m2": 12.3, "asymmetry": 0.55, "Vzz_axis": "at 72° to its shortest bond (to Au)"}}}, "ground_state": {"method": "r²SCAN", "program": "dft", "energy_above_hull_meV_per_atom": 60, "magnetic_order": "none"}, "notes_on_the_results": {"notes": ["The parameters are for atoms at rest. Velocities are for the γ ray of 77.3 keV. The splitting has the sign of eQVzz, for the ground level's tabulated quadrupole moment Q of +547 mb (Stone, IAEA, INDC(NDS)-0833, 2021). A site's number counts its element's sites in the structure's order.", "At Au1 the isomer shift comes out as +1.12 mm/s.", "At Au2 the isomer shift comes out as +0.61 mm/s.", "At Au3 the isomer shift comes out as +0.33 mm/s.", "By Löwdin's projections in the DFT code, Au1's d orbitals hold 9.72 electrons, and dxy + dx²−y² − (dxz + dyz)/2 − dz² is −0.03, with z along the axis of Vzz; Au2's d orbitals hold 9.75 electrons, and dxy + dx²−y² − (dxz + dyz)/2 − dz² is +0.01, with z along the axis of Vzz; Au3's d orbitals hold 9.76 electrons, and dxy + dx²−y² − (dxz + dyz)/2 − dz² is −0.02, with z along the axis of Vzz. These counts move charge from anions to cations, so they compare only between sites with like neighbours, and to about 0.03 electron. A positive imbalance makes Vzz more positive, but uneven p orbitals, which aren't counted, often outweigh it.", "The isomer shift is against a source in Pt, from the density at the nucleus by a straight line that is fitted to the measured shifts of 12 sites. It misses those by nearly a fifth of their range, so the shift isn't given as a value."]}, "run_times": {"this_property": ["r²SCAN single point with electric field gradients (14 atoms, 720 k-points): 44 s on 16 vCPUs (Intel Xeon).", "r²SCAN single point with electric field gradients on a coarser k-mesh as a check (14 atoms, 350 k-points): 56 s on 4 vCPUs (Intel Xeon).", "r²SCAN single point (14 atoms, 350 k-points): 45 s on 16 vCPUs (Intel Xeon).", "Together these used 27 vCPU-minutes."]}}